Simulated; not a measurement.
{"formula": "C8H14N4OS", "space_group": "P-1", "property": "band gap", "method": {"name": "HSE06, without phonons or spin–orbit coupling, but for the values that name the coupling", "program": "dft", "known_error": "In our tests on crystals of molecules or rare-gas atoms, HSE06's gap was 2 to 4.6 eV narrower than our G₀W₀'s and 3.8 narrower than one measured band gap, though 0.3 above one edge of absorption."}, "notes": ["Coordinates of k are in the reciprocal axes of the conventional cell."], "structure": {"cell": {"a": 6.327, "b": 8.989, "c": 9.772, "alpha": 77.07, "beta": 77.61, "gamma": 69.31}, "sites": [["C", "2i", 0.0284, 0.1803, 0.4347], ["C", "2i", 0.0694, 0.7215, 0.3124], ["C", "2i", 0.1146, 0.6786, 0.1647], ["C", "2i", 0.1106, 0.2866, 0.8887], ["C", "2i", 0.2515, 0.4992, 0.1655], ["C", "2i", 0.2616, 0.6914, 0.3865], ["C", "2i", 0.2519, 0.7806, 0.0629], ["C", "2i", 0.385, 0.06, 0.2358], ["H", "2i", 0.0724, 0.3185, 0.9948], ["H", "2i", 0.1658, 0.4236, 0.2441], ["H", "2i", 0.1558, 0.909, 0.0574], ["H", "2i", 0.2107, 0.159, 0.8948], ["H", "2i", 0.2629, 0.4691, 0.0612], ["H", "2i", 0.2151, 0.3549, 0.8185], ["H", "2i", 0.2825, 0.7507, 0.9564], ["H", "2i", 0.4618, 0.8055, 0.5428], ["H", "2i", 0.4243, 0.4712, 0.187], ["H", "2i", 0.4164, 0.7573, 0.0958], ["H", "2i", 0.4271, 0.0376, 0.1265], ["H", "2i", 0.4468, 0.156, 0.2438], ["H", "2i", 0.4653, 0.9502, 0.3051], ["H", "2i", 0.4575, 0.6203, 0.6081], ["O", "2i", 0.4634, 0.6201, 0.3489], ["N", "2i", 0.141, 0.2131, 0.6313], ["N", "2i", 0.1958, 0.7537, 0.5131], ["N", "2i", 0.1951, 0.1646, 0.5024], ["N", "2i", 0.3589, 0.7388, 0.5967], ["S", "2i", 0.0774, 0.1217, 0.2698]], "relaxed_in": "r²SCAN+rVV10", "starting_structure": "a measured one from the Crystallography Open Database"}, "values": {"band_gap_eV": 4.02, "gap_type": "indirect, but nearly direct", "valence_top_at": "zone-boundary point k = (0, 0, 0.5)", "conduction_bottom_at": "zone-boundary point k = (0.5, 0.5, 0)", "least_direct_gap_eV": 4.04, "least_direct_gap_at": "zone-boundary point k = (0.5, 0.5, 0)", "band_gap_with_spin_orbit_eV": 4.02}, "ground_state": {"method": "r²SCAN+rVV10", "program": "dft", "energy_above_hull_meV_per_atom": 236, "band_gap_eV": 3.12, "magnetic_order": "none"}, "notes_on_the_results": {"notes": ["Spin–orbit coupling doesn't change the gap in r²SCAN on this structure, and so is taken not to change HSE06's.", "The remaining notes are on the crystal's structure and ground state.", "Its volume ends 8% smaller than in the measured structure from which it began. The calculation leaves out thermal and zero-point expansion."]}, "run_times": {"this_property": ["HSE06 single point with band energies (56 atoms, 12 k-points, bands at 7 k-points): 28 s on 16 vCPUs (AMD EPYC).", "r²SCAN single point, 2 runs (56 atoms): 8 s (24 k-points) and 17 s (90 k-points) on 16 vCPUs (AMD EPYC).", "r²SCAN single point with band energies, 3 runs (56 atoms, 24 k-points): from 10 s (bands at 15 k-points) to 19 s (bands at 85 k-points) on 16 vCPUs (AMD EPYC), summing to 42 s.", "r²SCAN+SOC single point with band energies (56 atoms, 24 k-points, with a search for the band edges over many further k-points): 29 s on 16 vCPUs (Intel Xeon).", "Together these used 33 vCPU-minutes.", "Of these, the runs added for a study of the band edges with spin–orbit coupling (methods run: r²SCAN, r²SCAN+SOC) used 26 vCPU-minutes.", "A calculation may also rest on runs that weren't added for it."]}}